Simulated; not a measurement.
{"film": "amorphous Ge₂As₃Se₅", "guest": "K", "charge": "+1", "method": "Plane-wave PAW DFT in our DFT code, at Γ, in fixed periodic cells with one added atom of the guest. Many starts were proposed by a learned potential, and r²SCAN found every structure here, with a cutoff of 330 eV, coarse grids and a held total spin. Energies are single points at those structures, with a free spin and the program's search for lower electronic states, in r²SCAN, r²SCAN+rVV10 and PBEsol at 570 eV, and in HSE06 and DD-PBE0 at 510 eV. (The cutoffs are smooth, and the program's warnings quote their upper ends, 10% higher.) Another method may prefer another site, spin or path than r²SCAN's. DD-PBE0 is PBE0 with 1/ε∞ of exact exchange, here 0.14. A full shell with a wide gap was tested for a magnetic state only in r²SCAN. There is no spin–orbit coupling, and no thermal or zero-point term. A cell's highest filled and lowest empty Kohn–Sham levels are given where they lie at the guest, shifted for its images, which can put them outside the gap.", "cells": "The film is modelled by 6 periodic cells, with no surface, which were chosen from 10 for a low energy and a wide gap. First a learned NEP potential quenched them from the melt at a median rate of about 0.5 K/ps under 0.3 GPa, and the learned PET-MAD-S 1.6 annealed those. r²SCAN, in an earlier build of our DFT code, then aged each by keeping whichever of over 100 local disturbances lowered it, and r²SCAN+rVV10 relaxed it to zero stress. This record uses 2 of them.", "check_against_measurements": "This film and charge haven't been checked. In the method's main check, which it missed, singly charged ions' barriers in SiO₂ and As₂Se₃ were about a quarter too low. Six looser comparisons were from 56% too low to 31% too high, and four disputed or doubtful measurements were missed by factors of 2 to 9.", "known_errors": "Cells' barriers scatter by a median 21% of their mean. A missed chain leaves a barrier too high, and a missed site too low. Searched twice as hard from another seed, 11 barriers under 2.8 eV moved by a mean of 7% (37% at worst). Higher ones are usually too high: 11 moved by a mean of 12% (39% at worst), mostly downwards. The RPA, at r²SCAN's structures, differed from 113 full shells' barriers by a mean of 4%, and VASP's r²SCAN from 14 barriers by 1%. In cells four times as large, 9 barriers at charge +1 moved by a mean of 1.4%, and 3 other saddles weren't found again. Real films have rarer and deeper traps, and other defects, than a few small cells do.", "film_alone": {"atoms_in_a_cell": {"As": 30, "Ge": 20, "Se": 50}, "density_g_per_cm3": 4.48, "r²SCAN_permittivity_at_Γ_as_a_median_of_three_cells": {"static": 9.21, "optical": 6.99}, "gap_at_Γ_eV": {"r²SCAN": 1.32, "r²SCAN+rVV10": 1.31, "PBEsol": 1.06, "HSE06": 1.78, "DD-PBE0": 1.85}, "flaws_summed_over_these_cells": {"As with 4 bonds": 1, "Ge with 3 bonds": 2, "Ge with 2 bonds": 2, "Se with 3 bonds": 3, "Se with 1 bonds": 2}}, "definitions": "A cell's barrier is the highest top on the lowest chain of hops found that takes the guest from its lowest site to a site at least 10 Å away, and counts from the lowest site. The search, in r²SCAN, pulled the guest from the low sites in many directions, ran elastic bands between some of them, converged the saddles that mattered, and relaxed to both sides of each. The other methods were run only at the first site and r²SCAN's one or two highest tops, so they can miss their own highest. It's that atom's own barrier, with no field and no other defect. The charge is the whole cell's, and the barrier has no correction for its images. The film's strain energy is that of its atoms as they stand, with the guest taken away, over the untouched film. Its lasting change compares the last site with the first, each emptied and relaxed. Two of the film's atoms count as bonded up to 0.33 Å over their covalent radii's sum, unless both are Si, Ge, B or P and they share two or more N, O or C neighbours. A bond is listed as broken or made only if their distance also changes by over 0.5 Å, and a metal's contacts with metals, Si or Ge aren't listed.", "this_charge's_mean_energy_over_the_stablest_at_mid-gap_eV": {"r²SCAN": 0.0, "HSE06": 0.0}, "mean_barrier_eV": {"r²SCAN": 0.96, "r²SCAN+rVV10": 0.96, "PBEsol": 0.7, "HSE06": 0.93, "DD-PBE0": 0.91}, "methods_spread_percent_of_r²SCAN's": 27, "methods_agree_on_the_cells'_order": true, "rates": {"about": "log₁₀ of the rate a second of such a move, from each method's mean barrier, with an assumed prefactor of 10¹³ a second, no field, and the film and the charge unchanged. An error of 0.2 eV is 1.5 powers of ten at 400 °C.", "100 °C": {"r²SCAN": 0.0, "r²SCAN+rVV10": 0.0, "PBEsol": 3.5, "HSE06": 0.4, "DD-PBE0": 0.7, "r²SCAN's_slowest_and_fastest_cells": [0.0, 0.2]}, "400 °C": {"r²SCAN": 5.8, "r²SCAN+rVV10": 5.8, "PBEsol": 7.8, "HSE06": 6.0, "DD-PBE0": 6.2, "r²SCAN's_slowest_and_fastest_cells": [5.8, 5.9]}}, "by_cell": {"cell 1": {"search": "85 pulls and 6 bands met 20 sites and 5 converged saddles, in 4,871 force calls, until nothing was left to try.", "barrier_eV": {"r²SCAN": 0.97, "r²SCAN+rVV10": 0.96, "PBEsol": 0.76, "HSE06": 0.96, "DD-PBE0": 0.94}, "r²SCAN": {"lowest_site": {"film's_bonds_changed": "none", "neighbours_Å": "Se 3.29, Se 3.32, Se 3.48, Se 3.48, Se 3.51, Se 3.52, Se 3.59, As 3.67", "guest's_Bader_charge_e": 0.84, "cell's_moment_μB": 0, "film's_strain_energy_eV": 0.1, "atoms_within_3.6_Å_of_the_guest_xyz": "Se 2.82 1.58 -0.61; Se 2.36 -1.58 1.72; Se 0.66 1.10 -3.23; Se 0.62 2.89 1.83; Se -2.90 -1.52 1.26; Se -2.37 2.34 -1.15; Se -0.18 0.14 3.58"}, "highest_top": {"distance_from_the_lowest_site_Å": 2.8, "film's_bonds_changed_since_then": "none", "neighbours_Å": "Se 3.04, Se 3.09, Se 3.12, Se 3.28, Ge 3.52", "guest's_Bader_charge_e": 0.84, "cell's_moment_μB": 0, "film's_strain_energy_eV": 0.56, "atoms_within_3.6_Å_of_the_guest_xyz": "Se 0.96 2.67 -1.10; Se -0.93 -1.78 -2.34; Se -0.69 -2.24 2.05; Se -0.49 1.71 2.75; Ge 0.17 -0.47 3.48"}, "hops": [{"top_eV": 0.97, "neighbours_at_the_top_Å": "Se 3.04, Se 3.09, Se 3.12, Se 3.28, Ge 3.52", "next_site_eV": 0.21, "neighbours_there_Å": "Se 3.34, Se 3.45, As 3.53, Se 3.58, Se 3.58, Ge 3.61, Se 3.61, As 3.66, Se 3.67", "guest_moves_Å": 5.2, "film's_largest_move_Å": 0.3}, {"top_eV": 0.4, "neighbours_at_the_top_Å": "Se 3.23, As 3.25, Se 3.52, Se 3.59, Se 3.60, Ge 3.61, Ge 3.66", "next_site_eV": 0.15, "neighbours_there_Å": "Se 3.22, Se 3.28, Se 3.40, Se 3.54, Se 3.68, Se 3.82", "guest_moves_Å": 5.8, "film's_largest_move_Å": 0.6, "lesser_sites_passed": 1}, {"top_eV": 0.27, "top_is": "the highest point of a pull or a band, as no saddle converged", "neighbours_at_the_top_Å": "Se 3.14, Se 3.20, Se 3.21, Se 3.69, Se 3.70, Se 3.78", "next_site_eV": 0.11, "neighbours_there_Å": "Se 3.25, Se 3.31, Se 3.40, Se 3.50, Se 3.56, As 3.56, Se 3.59", "guest_moves_Å": 1.3, "film's_largest_move_Å": 0.2}, {"top_eV": 0.5, "neighbours_at_the_top_Å": "Se 3.08, Se 3.16, Se 3.34, Se 3.36, Se 3.46", "next_site_eV": 0.35, "neighbours_there_Å": "Se 3.14, Se 3.22, Se 3.25, As 3.34, Se 3.37, Se 3.38, Se 3.46", "guest_moves_Å": 3.9, "film's_largest_move_Å": 0.8}], "film's_bonds_changed_at_the_end": "none", "lasting_change_in_the_film_eV": 0.0}}, "cell 2": {"search": "196 pulls and 11 bands met 37 sites and 16 converged saddles, in 11,320 force calls, of which the last 3,853 gained little or nothing.", "barrier_eV": {"r²SCAN": 0.95, "r²SCAN+rVV10": 0.95, "PBEsol": 0.64, "HSE06": 0.9, "DD-PBE0": 0.89}, "r²SCAN": {"lowest_site": {"film's_bonds_changed": {"broken": {"As–Se": 1}, "made": {"As–Se": 1}}, "neighbours_Å": "Se 3.27, Se 3.33, As 3.40, Se 3.41, Se 3.44, Se 3.59, Se 3.81", "guest's_Bader_charge_e": 0.84, "cell's_moment_μB": 0, "film's_strain_energy_eV": -0.1, "atoms_within_3.6_Å_of_the_guest_xyz": "Se -2.49 1.46 -1.52; Se 0.46 1.15 3.09; As 2.99 -1.47 -0.69; Se -2.99 -0.78 1.44; Se -1.78 -2.42 -1.67; Se 1.29 3.32 -0.50"}, "highest_top": {"distance_from_the_lowest_site_Å": 7.9, "film's_bonds_changed_since_then": "none", "neighbours_Å": "Se 3.10, Se 3.18, Se 3.21, Ge 3.26, Ge 3.28, Se 3.37, As 3.42, Se 3.45, Ge 3.46, Se 3.56", "guest's_Bader_charge_e": 0.8, "cell's_moment_μB": 0, "film's_strain_energy_eV": 0.44, "atoms_within_3.6_Å_of_the_guest_xyz": "Se -0.13 3.09 0.28; Se -1.66 1.05 -2.50; Se -1.54 -2.55 -1.20; Ge -1.72 1.95 1.96; Ge 0.72 -3.12 -0.73; Se 1.22 0.40 3.12; As 2.45 -1.65 -1.73; Se 3.39 -0.59 0.22; Ge 2.30 -1.46 2.12; Se 0.64 -3.09 1.65"}, "hops": [{"top_eV": 0.55, "neighbours_at_the_top_Å": "Se 3.02, Se 3.06, Se 3.14, Se 3.32, Se 3.38, As 3.42", "next_site_eV": 0.19, "neighbours_there_Å": "Se 3.18, Se 3.22, As 3.24, As 3.33, Se 3.38, Se 3.62", "guest_moves_Å": 4.8, "film's_largest_move_Å": 0.5}, {"top_eV": 0.95, "neighbours_at_the_top_Å": "Se 3.10, Se 3.18, Se 3.21, Ge 3.26, Ge 3.28, Se 3.37, As 3.42, Se 3.45, Ge 3.46, Se 3.56", "next_site_eV": 0.37, "neighbours_there_Å": "Se 3.06, Se 3.11, Se 3.22, Se 3.24, Se 3.43, Se 3.44, Ge 3.56, Se 3.67", "guest_moves_Å": 5.6, "film's_largest_move_Å": 2.2, "lesser_sites_passed": 1}, {"top_eV": 0.72, "neighbours_at_the_top_Å": "Se 3.05, Se 3.07, Se 3.17, Se 3.19, Se 3.25", "next_site_eV": 0.09, "neighbours_there_Å": "Se 3.30, Se 3.37, Se 3.42, As 3.65, Se 3.75", "guest_moves_Å": 4.5, "film's_largest_move_Å": 0.8}], "film's_bonds_changed_at_the_end": "none", "lasting_change_in_the_film_eV": -0.01}}}, "doubts": ["Some of these results are doubtful; see the notes after them."], "notes_on_the_results": {"doubts": ["At the lowest site in cell 2, the guest binds to or undoes a flaw of the cell's own (Se with 1 bonds, Se with 3 bonds), which may hold some of the charge, and may be rarer in a real film."]}, "run_times": ["further relaxations at one charge, in r²SCAN at the searches' cutoff, in our DFT code, 2 runs (101 atoms): 106 to 111 s each on one H100.", "a stretch of the search for hops, in r²SCAN at the searches' cutoff, in our DFT code, 3 runs (101 atoms): 561 to 845 s each on one H100.", "single points in r²SCAN, with the search for lower states, in our DFT code, 6 runs (100 to 101 atoms): 276 to 926 s each on 8 vCPUs (AMD EPYC 9755).", "single points in r²SCAN, then r²SCAN+rVV10, then PBEsol, with the search for lower states, in our DFT code, 4 runs (101 atoms): 361 to 467 s each on 8 vCPUs (AMD EPYC 9755).", "single points in HSE06, then DD-PBE0, with the search for lower states, in our DFT code, 4 runs (101 atoms): 47 to 69 s each on one H100.", "relaxations of the film with the guest taken out, in r²SCAN at the searches' cutoff, in our DFT code, 2 runs (100 atoms): 686 to 689 s each on 4 vCPUs (AMD EPYC 9755).", "bands that could complete a lower chain, in r²SCAN at the searches' cutoff, in our DFT code (101 atoms): 15 s on one H100."]}